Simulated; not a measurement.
{"material": "amorphous C₆₆H₃₄ at 2.601 g/cm³", "family": "covalent amorphous films", "design": {"base": "C", "second": "H", "second_percent": 34, "third": null, "third_percent": 0, "fourth": null, "fourth_percent": 0, "packing": 97}, "nominal_atomic_percent": {"C": 66.0, "H": 34.0}, "method": "One cell of this glass, which learned potentials quenched from the melt and DFT then relaxed. One cell's values scatter about the glass's. Springs hindered gas molecules from forming while it was hot, and where there is Si they also hinder any O from bonding to C or H. The density is an input. So fast a quench leaves far more dangling bonds than a real film has, and the composition may really crystallise or unmix. VASP then calculated the cells in r²SCAN+rVV10 at one k-point, without spin. A cell counts as relaxed if no force is over 0.15 eV/Å. A learned potential proposes how the ions follow a strain or a field, and directions in which it slides are pinned. That can leave one cell's modulus a fifth too high. The moduli are Voigt's averages, an upper bound. Neighbours are counted within 0.4 Å of the sum of their covalent radii but not across four-membered rings, and their means are over the atoms other than hydrogen. The mean bond length averages each kind of bond's median, and leaves out bonds to hydrogen. The formation energy is from the elements' crystals and molecules, whose runs had their own cutoff and k-meshes, with no correction. The electrons' responses are plain r²SCAN's. The spectrum is of independent electrons on a finer mesh, with the empty bands raised by HSE06's shift. The index is at 633 nm, from ε∞ in a finite field, with that spectrum's dispersion. A defect's absorption can pull a cell's index below √ε∞.", "check_against_measurements": {"summary": "Against measurements on deposited films, at their measured densities, this method's mean error, and its root-mean-square error in a change, were: Young's modulus 15% high and 31% (9 cases, and 4 with no value); index 31% high and 76% (10 cases, and 7 with no value); dielectric constant κ 4% low and 23% (13 cases, and 1 with no value). Over amorphous materials of all sorts, they were 1% high and 2% for 50 bond lengths, and 1% high and 13% for 53 coordination numbers. The index did no better than predicting no change. No formation energy or thermal conductivity was compared.", "properties": {"Young's modulus": {"bar": "missed, with an error in a change of 31%, against a bar of 22% and 143% for predicting no change", "least_change_taken_as_resolved": "37%"}, "dielectric constant κ": {"bar": "missed, with an error in a change of 23%, against a bar of 15% and 40% for predicting no change", "least_change_taken_as_resolved": "27%"}, "mean bond length": {"bar": "missed, with an error in a change of 2.7% among films, against a bar of 2% and 22% for predicting no change", "least_change_taken_as_resolved": "4%"}, "mean coordination number": {"bar": "missed, with an error in a change of 13% (15% among films), against a bar of 10% and 69% for predicting no change", "least_change_taken_as_resolved": "17%"}}, "failed": {"refractive index": "an error in a change of 76%, against a bar of 3.5% and 18% for predicting no change"}}, "atoms_in_the_cell": {"C": 86, "H": 44}, "density_g_per_cm3": 2.601, "youngs_modulus_gpa": 456.463, "mean_coordination": 3.721, "mean_bond_length_angstrom": 1.508, "formation_energy_ev_per_atom": 0.298, "pressure_gpa": 24.008, "bulk_modulus_gpa": 276.533, "shear_modulus_gpa": 186.328, "hse06_gap_between_levels_at_gamma_ev": 0.456, "failures": ["It gave no response to a field. Its gap in r²SCAN is under 0.25 eV, which is too narrow for a finite field."], "structure_from_the_learned_potential": {"cubic_cell_side_angstrom": 8.827, "positions_angstrom": {"C": [[6.445, 6.27, 2.99], [3.635, 3.779, 6.843], [1.538, 4.227, 1.832], [3.576, 5.121, 3.766], [1.968, 6.229, 0.005], [7.342, 4.961, 6.874], [8.535, 7.897, 0.466], [0.808, 1.803, 6.538], [3.151, 1.875, 5.272], [8.284, 1.552, 0.269], [8.207, 3.704, 7.384], [4.426, 7.383, 4.147], [2.585, 1.129, 0.998], [5.802, 2.411, 1.269], [1.561, 3.323, 8.357], [3.588, 8.669, 3.902], [6.458, 0.133, 4.097], [6.603, 2.886, 4.815], [7.247, 0.363, 6.291], [2.093, 7.144, 5.737], [0.971, 6.434, 6.304], [8.668, 7.106, 6.466], [0.777, 7.677, 1.555], [0.699, 4.376, 7.804], [5.955, 4.401, 8.603], [3.101, 7.622, 1.875], [7.68, 2.861, 8.613], [0.802, 6.211, 3.709], [3.423, 2.7, 4.265], [1.879, 2.123, 7.538], [2.052, 6.936, 4.147], [4.401, 4.328, 1.645], [3.47, 6.326, 4.445], [0.944, 0.493, 6.08], [6.76, 2.869, 2.35], [5.888, 2.947, 3.568], [2.101, 3.422, 0.747], [4.419, 2.251, 3.191], [5.778, 2.86, 5.95], [1.154, 8.694, 2.63], [5.66, 8.741, 2.866], [4.275, 6.675, 1.948], [0.251, 6.356, 2.317], [3.243, 6.143, 5.892], [2.298, 8.607, 6.148], [6.188, 2.954, 8.777], [7.38, 6.971, 0.866], [0.404, 5.095, 1.457], [8.337, 6.514, 8.652], [5.27, 7.254, 2.931], [0.601, 5.522, 0.029], [3.655, 0.226, 1.541], [2.394, 8.045, 3.229], [5.024, 4.054, 6.315], [4.734, 0.473, 5.972], [2.106, 0.824, 8.407], [2.713, 4.692, 6.018], [6.034, 7.228, 0.248], [2.027, 7.203, 1.04], [1.245, 4.954, 6.452], [2.891, 4.082, 4.497], [5.994, 0.271, 5.496], [6.974, 0.002, 7.678], [3.421, 0.44, 5.213], [3.974, 5.289, 2.504], [8.149, 2.281, 2.565], [4.394, 2.874, 1.793], [1.424, 1.193, 1.982], [7.656, 6.472, 7.335], [8.584, 2.72, 6.279], [3.234, 2.484, 0.903], [7.966, 2.757, 4.962], [4.347, 0.678, 2.877], [7.624, 6.835, 2.296], [4.935, 6.357, 0.678], [6.474, 7.406, 7.648], [4.965, 4.996, 0.586], [4.113, 1.032, 7.198], [8.047, 0.283, 8.661], [3.02, 0.047, 7.532], [0.094, 1.725, 1.562], [6.774, 5.824, 4.339], [5.89, 4.856, 7.2], [8.539, 8.486, 5.843], [8.711, 2.416, 3.845], [3.199, 2.3, 6.72]], "H": [[8.511, 8.288, 4.777], [7.109, 8.106, 4.141], [6.32, 0.144, 2.042], [0.772, 5.16, 3.969], [6.344, 2.475, 6.768], [3.59, 4.083, 7.88], [3.447, 7.968, 7.957], [6.856, 4.87, 0.183], [3.721, 2.51, 8.771], [0.895, 2.125, 4.058], [5.633, 2.417, 8.048], [5.481, 3.962, 3.582], [7.17, 6.605, 4.975], [5.449, 5.83, 7.227], [5.672, 7.39, 6.931], [7.733, 7.848, 2.666], [6.963, 3.917, 2.122], [2.813, 5.552, 8.825], [6.137, 0.599, 7.999], [7.548, 1.418, 6.321], [5.055, 2.134, 5.652], [0.036, 6.629, 4.332], [0.638, 4.451, 5.699], [4.035, 6.423, 6.573], [7.565, 4.945, 5.837], [2.266, 4.903, 2.217], [1.978, 6.729, 7.859], [7.509, 5.036, 4.248], [4.871, 4.614, 5.404], [5.83, 1.34, 1.174], [7.164, 0.933, 3.934], [8.283, 4.591, 1.571], [1.863, 4.01, 4.147], [5.055, 7.443, 5.007], [0.384, 0.01, 3.376], [1.18, 0.3, 8.422], [1.817, 1.817, 2.78], [5.911, 5.442, 4.841], [5.747, 8.219, 0.564], [6.147, 5.393, 2.433], [8.011, 3.505, 0.577], [1.277, 3.574, 2.649], [4.71, 1.219, 8.064], [4.395, 0.126, 0.763]]}}, "structure_relaxed_by_dft": {"cubic_cell_side_angstrom": 8.827, "positions_angstrom": {"C": [[6.438, 6.253, 2.994], [3.644, 3.781, 6.858], [1.548, 4.253, 1.845], [3.594, 5.107, 3.776], [1.961, 6.242, 8.823], [7.349, 4.961, 6.874], [8.536, 7.883, 0.469], [0.824, 1.816, 6.532], [3.15, 1.868, 5.285], [8.291, 1.547, 0.254], [8.219, 3.707, 7.381], [4.425, 7.379, 4.146], [2.584, 1.125, 1.001], [5.794, 2.41, 1.261], [1.569, 3.337, 8.369], [3.592, 8.673, 3.904], [6.476, 0.103, 4.085], [6.602, 2.87, 4.811], [7.271, 0.375, 6.279], [2.097, 7.151, 5.751], [0.975, 6.437, 6.316], [8.665, 7.105, 6.46], [0.766, 7.665, 1.571], [0.697, 4.378, 7.815], [5.965, 4.409, 8.609], [3.1, 7.632, 1.891], [7.674, 2.852, 8.604], [0.792, 6.212, 3.728], [3.419, 2.689, 4.275], [1.888, 2.128, 7.555], [2.052, 6.939, 4.156], [4.385, 4.328, 1.625], [3.454, 6.329, 4.442], [0.961, 0.501, 6.065], [6.749, 2.876, 2.346], [5.866, 2.946, 3.567], [2.124, 3.453, 0.756], [4.421, 2.244, 3.185], [5.78, 2.858, 5.957], [1.149, 8.702, 2.639], [5.662, 8.727, 2.855], [4.265, 6.67, 1.944], [0.227, 6.354, 2.334], [3.248, 6.149, 5.896], [2.311, 8.61, 6.155], [6.177, 2.957, 8.769], [7.363, 6.97, 0.867], [0.397, 5.099, 1.469], [8.331, 6.513, 8.655], [5.263, 7.241, 2.925], [0.6, 5.521, 0.036], [3.649, 0.222, 1.54], [2.388, 8.053, 3.232], [5.033, 4.059, 6.321], [4.752, 0.434, 5.983], [2.11, 0.815, 8.42], [2.722, 4.691, 6.032], [6.022, 7.242, 0.235], [2.026, 7.204, 1.043], [1.248, 4.957, 6.466], [2.902, 4.072, 4.515], [6.014, 0.298, 5.48], [6.987, 0.006, 7.663], [3.437, 0.434, 5.224], [3.975, 5.283, 2.506], [8.148, 2.3, 2.55], [4.393, 2.861, 1.784], [1.424, 1.197, 1.985], [7.653, 6.472, 7.336], [8.614, 2.74, 6.261], [3.237, 2.482, 0.902], [7.965, 2.761, 4.947], [4.351, 0.674, 2.873], [7.613, 6.831, 2.303], [4.898, 6.371, 0.645], [6.471, 7.416, 7.637], [4.96, 5.0, 0.577], [4.129, 1.017, 7.211], [8.06, 0.278, 8.654], [3.024, 0.048, 7.534], [0.096, 1.736, 1.553], [6.771, 5.811, 4.347], [5.897, 4.863, 7.199], [8.555, 8.483, 5.843], [8.714, 2.436, 3.828], [3.209, 2.301, 6.735]], "H": [[8.519, 8.274, 4.771], [7.082, 8.048, 4.152], [6.319, 0.136, 2.029], [0.788, 5.16, 3.979], [6.346, 2.455, 6.762], [3.6, 4.078, 7.901], [3.445, 7.957, 7.953], [6.856, 4.889, 0.193], [3.72, 2.51, 8.768], [0.908, 2.166, 4.038], [5.589, 2.444, 8.047], [5.463, 3.962, 3.585], [7.183, 6.585, 4.979], [5.453, 5.834, 7.224], [5.669, 7.412, 6.913], [7.715, 7.84, 2.681], [6.941, 3.926, 2.107], [2.829, 5.591, 8.786], [6.161, 0.618, 7.989], [7.575, 1.416, 6.32], [5.035, 2.17, 5.669], [0.038, 6.615, 4.383], [0.648, 4.456, 5.706], [4.048, 6.422, 6.574], [7.576, 4.939, 5.837], [2.265, 4.938, 2.252], [1.951, 6.778, 7.87], [7.486, 5.002, 4.256], [4.871, 4.599, 5.398], [5.822, 1.338, 1.15], [7.213, 0.871, 3.899], [8.279, 4.584, 1.578], [1.866, 3.999, 4.162], [5.053, 7.447, 5.008], [0.367, 0.026, 3.377], [1.182, 0.289, 8.447], [1.816, 1.83, 2.778], [5.897, 5.452, 4.852], [5.733, 8.235, 0.541], [6.143, 5.373, 2.44], [8.0, 3.485, 0.582], [1.285, 3.598, 2.665], [4.712, 1.203, 8.09], [4.378, 0.115, 0.75]]}}, "run_times": ["melt and quenches on learned NEPs in LAMMPS, and an anneal on PET-MAD-S 1.6, 6 runs (129 to 130 atoms): 7,698 to 14,787 s each on 4 vCPUs (AMD EPYC).", "r²SCAN+rVV10 relaxation in VASP, 6 runs (129 to 130 atoms): 294 to 1,350 s each on 16 vCPUs (AMD EPYC).", "r²SCAN response to a field in VASP, with no result, 2 runs: 50 to 119 s each on 16 vCPUs (Intel Xeon).", "r²SCAN+rVV10 elastic constants in VASP, 6 runs (129 to 130 atoms): 545 to 1,157 s each on 16 vCPUs (AMD EPYC, Intel Xeon).", "HSE06 levels in VASP, 4 runs (129 to 130 atoms): 54 to 416 s each on 16 vCPUs (AMD EPYC).", "r²SCAN optical spectrum in VASP, 4 runs (129 to 130 atoms): 257 to 823 s each on 16 vCPUs (AMD EPYC).", "r²SCAN response to a field in VASP, 2 runs (129 atoms): 884 to 887 s each on 16 vCPUs (AMD EPYC).", "r²SCAN+rVV10 force constants in VASP, 2 runs (129 atoms): 276 to 1,001 s each on 16 vCPUs (AMD EPYC, Intel Xeon).", "a step, with no result: 1,392 s on 16 vCPUs (Intel Xeon)."]}